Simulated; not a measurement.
{"formula": "Gd2W3O12", "space_group": "C2/c", "property": "band gap and magnetic moments under pressure", "method": {"name": "r²SCAN, from cells of slightly less and more volume with the shape and atoms relaxed, at 0 K", "program": "dft", "known_error": "In our tests of r²SCAN on nine mostly stiff crystals without moments, the gap's dE/d ln V was on average 1.0 eV from the measured one and its dE/dP 7 meV per GPa, though a soft crystal's error per GPa can be many times that, and those tests say nothing of a magnet's slopes."}, "notes": ["The slopes leave out spin–orbit coupling, which can change them.", "The remaining notes are on the crystal's structure and ground state.", "In a wide-gap oxide of Ti, V, Nb, Ta, Mo or W, the gap in r²SCAN is typically 0 to 15% below the measured edge of absorption, by our tests.", "r²SCAN can choose the wrong magnetic order, or give one to a crystal that really has none."], "caution": "Some of these results are doubtful; see the notes after them.", "structure": {"cell": {"a": 7.67, "b": 11.437, "c": 11.44, "beta": 109.84}, "sites": [["Gd", "8f", 0.1779, 0.1267, 0.0933], ["W", "4e", 0, 0.8816, 0.25], ["W", "8f", 0.1564, 0.3574, 0.5516], ["O", "8f", 0.0132, 0.041, 0.891], ["O", "8f", 0.0722, 0.2986, 0.9587], ["O", "8f", 0.1125, 0.2128, 0.4228], ["O", "8f", 0.1382, 0.4665, 0.4412], ["O", "8f", 0.1967, 0.2081, 0.7798], ["O", "8f", 0.2253, 0.4301, 0.6985]], "relaxed_in": "r²SCAN", "starting_structure": "a calculated one from the Materials Project"}, "values": {"gap_slope_with_pressure_meV_per_GPa": 15.2, "gap_slope_with_log_volume_eV": -1.15, "least_direct_gap_slope_with_log_volume_eV": -0.85, "log_moment_slope_with_log_volume": 0.01, "hydrostatic_bulk_modulus_GPa": 75.6}, "ground_state": {"method": "r²SCAN", "program": "dft", "energy_above_hull_meV_per_atom": 0, "band_gap_eV": 4.15, "band_gap_with_spin_orbit_eV": 4.13, "magnetic_order": "ferromagnetic", "kind_of_order_is_decided_in_this_method": false}, "notes_on_the_results": {"notes": ["With 2% less and more volume (steps of 0.02 in ln V), and the shape and atoms relaxed, in the same magnetic order, the pressure changes by +1.58 and −1.45 GPa, which is a bulk modulus of 75.6 GPa. Each 1% of volume changes a by 0.33%, b by 0.41% and c by 0.26%, and the angles too.", "The r²SCAN gap changes by +22 meV when squeezed and by −24 meV when stretched, so dE/d ln V is −1.15 eV and dE/dP is 15.2 meV per GPa.", "The least direct gap changes by +17 meV when squeezed and by −17 meV when stretched, so its dE/d ln V is −0.85 eV and its dE/dP is 11.2 meV per GPa.", "The integral of the spin density's size, which is 0.83 μB per atom, changes by −0.03% when squeezed and by +0.02% when stretched, so d ln m/d ln V is 0.01. The net moment doesn't change.", "A slope of under 1 eV in the volume is within the method's error, so even its sign is unsure.", "The remaining notes are on the crystal's structure and ground state.", "Learned potentials relaxed some other structures of this formula and put them higher, and DFT didn't calculate them, so one may still be lower.", "The magnetic order is undecided, since the lowest states are too close to rank with confidence.", "The gap depends on the order: in r²SCAN and on the same k-points, another state, with opposed spins and no net moment, has a gap that is 0.05 eV wider."]}, "run_times": {"this_property": ["r²SCAN relaxation in a fixed cell, 7 runs (34 atoms, 96 k-points, spin-polarised): from 59 s (3 steps) to 5.0 min (6 steps) on 16 vCPUs, summing to 16 min.", "r²SCAN single point with band energies, 3 runs (34 atoms, 96 k-points, spin-polarised): from 63 s to 79 s (both of those: bands at 50 k-points) on 16 vCPUs (Intel Xeon), summing to 3.6 min.", "Together these used 5.2 vCPU-hours."]}}